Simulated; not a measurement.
{"formula": "TlMoCl6", "space_group": "R-3m", "property": "magnetic ground state among collinear orders", "method": {"name": "r²SCAN+U+rVV10 (U = 2.7 eV on Mo)", "program": "dft", "known_error": "On oxides and halides with a U in our tests, it told rightly whether a magnet has a net moment or is an antiferromagnet in 158 of 184, missed measured ordered moments by 0.3 μB on average, and gave an order to 10 of 11 that really have none. Its competing phases and elements may have used any of our builds. Put on one zero, their energies agreed within 0.13 meV per atom in nine of ten, but about one magnetic run in fifty ended in another state."}, "notes": ["The moments are spins alone, and a site's is that within a sphere whose radius is about 0.4 of its atom's shortest bond. That holds only a third to three quarters of a 4d or 5d ion's spin.", "The values with spin–orbit coupling rest on a further run, with no atom moved and the spins started along c. All the others leave it out."], "caution": "Some of these results are doubtful; see the notes after them.", "structure": {"cell": {"a": 9.298, "c": 8.413}, "sites": [["Tl", "3a", 0, 0, 0], ["Mo", "3b", 0, 0, 0.5], ["Cl", "18h", 0.1184, 0.8816, 0.6605]], "relaxed_in": "r²SCAN+U+rVV10 (U = 2.7 eV on Mo)", "starting_structure": "a calculated one, made by putting other elements into a structure from the Materials Project or the Crystallography Open Database and relaxing it with the learned potential PET-OMat"}, "values": {"magnetic_order": "ferromagnetic", "kind_of_order_is_decided_in_this_method": false, "net_moment_μB_per_formula_unit": 1.0, "magnetisation_T": 0.056, "site_moments_μB": {"Mo": 0.79}, "with_spin_orbit": {"sizes_of_spin_moments_μB": {"Mo": 0.78}, "net_spin_moment_μB_per_formula_unit": 0.99}, "without_it_on_the_same_k_points": {"sizes_of_spin_moments_μB": {"Mo": 0.79}, "net_spin_moment_μB_per_formula_unit": 1.0}, "list_of_orders": [{"order": "parallel spins", "energy_meV_per_magnetic_atom": 0}, {"order": "spins opposed in 1/3 of the Mo–Mo pairs at 6.06 Å", "energy_meV_per_magnetic_atom": 1.1}, {"order": "spins opposed in 2/3 of the Mo–Mo pairs at 6.06 Å", "energy_meV_per_magnetic_atom": 3.1}, {"order": "spins opposed in 5/6 of the Mo–Mo pairs at 6.06 Å", "energy_meV_per_magnetic_atom": 3.6}, {"order": "spins opposed in all of the Mo–Mo pairs at 6.06 Å", "energy_meV_per_magnetic_atom": 4.0}]}, "ground_state": {"method": "r²SCAN+U+rVV10", "program": "dft", "energy_above_hull_meV_per_atom": 113}, "notes_on_the_results": {"notes": ["By their coarse meshes of k-points, the list's energies can be several meV off.", "The crystal's strongest bonds, judged by their lengths, formed chains before its relaxation, and now form a three-dimensional network.", "The crystal lies 113 meV per atom above another structure of this formula, one from our own calculations in space group R3.", "The magnetic order is undecided, since the lowest states are too close to rank with confidence. One of them has opposed spins and no net moment, and the values are for another.", "This is the lowest state found from nine collinear starts. The list's distances and energies, per Mo, are from rougher runs with fewer k-points, on the structure relaxed from parallel spins. With the two compared states relaxed and with the full k-points, the best other state lies 0.8 meV per Mo higher. The gap depends on the order: in r²SCAN+U+rVV10 and on the same k-points, another state, with opposed spins and no net moment, has a gap that is 0.21 eV wider. The list leaves out the state without moments, which lies at +646.", "The electrons with a U may settle in several states, and this is the lowest that a search found in this cell.", "The gap in r²SCAN+U+rVV10 may be too narrow, but a U on Mo or W can also open a gap in a crystal that is really a metal."]}}